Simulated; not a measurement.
{"formula": "Mg6CuGa", "space_group": "I4/mmm", "property": "relaxed structure and formation energy", "method": {"name": "r²SCAN", "program": "dft", "known_error": "On alloys and other crystals with few anions or none in our tests, it missed measured formation enthalpies by 0.05 eV per atom and volumes by 1.5% on average. Its competing phases and elements may have used any of our builds. Put on one zero, their energies agreed within 0.13 meV per atom in nine of ten, but about one magnetic run in fifty ended in another state."}, "notes": ["A learned potential took the relaxation's first steps, and DFT finished it. No distortion of lower symmetry was looked for, except any that an order of spins or orbitals brings, so the crystal may be unstable against one.", "The hull is built from a list of measured and predicted phases of these elements, in the same method. Most of those were relaxed by a learned potential and then loosely by DFT, which in a few left the potential's cell as it was.", "In our tests the cohesive energies of 22 transition metals missed by 0.4 eV per atom on average, and a compound carries its elements' errors in proportion.", "The states at the Fermi level are averaged over about 0.1 eV.", "A label such as Mg1 counts that element's sites, in the structure's order.", "The formation energy is relative to hcp Mg, fcc Cu and α-Ga."], "structure": {"cell": {"a": 4.459, "c": 15.824}, "sites": [["Mg", "4e", 0, 0, 0.2487], ["Mg", "8g", 0, 0.5, 0.1065], ["Cu", "2a", 0, 0, 0], ["Ga", "2b", 0, 0, 0.5]], "relaxed_in": "r²SCAN", "before_relaxation": {"source": "a calculated one from the Alexandria database", "space_group": "I4/mmm", "cell": {"a": 4.492, "c": 15.919}, "sites": [["Mg", "4e", 0, 0, 0.2494], ["Mg", "8g", 0, 0.5, 0.1075], ["Cu", "2a", 0, 0, 0], ["Ga", "2b", 0, 0, 0.5]]}}, "values": {"formation_energy_eV_per_atom": -0.032, "energy_above_hull_meV_per_atom": 71, "cohesive_energy_eV_per_atom": 2.16, "band_gap_eV": 0.0, "states_at_fermi_level_per_eV_per_atom": 0.34, "unenhanced_sommerfeld_coefficient_mJ_per_K2_per_mol_of_atoms": 0.8, "density_g_per_cm3": 2.95, "volume_Å3_per_atom": 19.66, "magnetic_order": "none", "dimensions_of_bonding": 3, "is_polar": false, "nearest_neighbours_Å": {"Mg–Cu": 2.79, "Mg–Ga": 2.79, "Mg–Mg": 3.15}, "neighbours": {"Mg1": "12 Mg (4 at 3.15, 4 at 3.17 and 4 at 3.20 Å) [cuboctahedron]", "Mg2": "2 Cu at 2.79 Å, 2 Ga at 2.79 Å and 8 Mg (4 at 3.15, 2 at 3.17 and 2 at 3.20 Å)", "Cu": "8 Mg at 2.79 Å and 4 Ga at 3.15 Å [distorted cuboctahedron]", "Ga": "8 Mg at 2.79 Å and 4 Cu at 3.15 Å [distorted cuboctahedron]"}, "lowest_mixture_of_other_formulas": [{"formula": "Mg", "share_of_atoms": 0.406}, {"formula": "Mg3Cu2Ga", "space_group": "Fd-3m", "share_of_atoms": 0.375, "formation_energy_eV_per_atom": -0.192, "structure_is_by_analogy": true}, {"formula": "Mg5Ga2", "space_group": "Ibam", "share_of_atoms": 0.219, "formation_energy_eV_per_atom": -0.142, "structure_is_from": "the Materials Project"}], "energy_above_that_mixture_meV_per_atom": 71}, "notes_on_the_results": {"notes": ["Another structure of this formula, one from the Materials Project in space group Amm2, lies 45 meV per atom above the crystal.", "No lower state came from starting with parallel or opposed spins."]}, "run_times": {"relaxation_and_ground_state": ["The learned potential PET-MAD, first guess at the structure, which DFT may not use (8 atoms): 13 s on 4 vCPUs (AMD EPYC).", "r²SCAN single point, 10 runs: from 6 s (8 atoms, 75 k-points, spin-polarised) to 25 s (16 atoms, 128 k-points, spin-polarised, light settings) on 4 vCPUs (AMD EPYC), summing to 2.0 min.", "r²SCAN single point, 2 runs (16 atoms, spin-polarised, light settings): 11 s (128 k-points) and 14 s (144 k-points) on 16 vCPUs.", "r²SCAN relaxation (8 atoms, 243 k-points, 7 steps): 12 s on 4 vCPUs (AMD EPYC).", "r²SCAN single point with band energies (8 atoms, 400 k-points, bands at 172 k-points): 10 s on 16 vCPUs (Intel Xeon).", "Together these used 19 vCPU-minutes."]}}